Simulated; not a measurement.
{"formula": "Rb2KRuOF5", "space_group": "I4mm", "property": "band gap", "method": {"name": "HSE06, without phonons or spin–orbit coupling", "program": "dft", "known_error": "In our one test on a magnet of a 4d or 5d metal HSE06's gap was about 2 eV wider than the measured one, and in 44 magnetic insulators of 3d metals it missed by 0.7 eV on average."}, "notes": ["Whether the gap is direct is judged in the zone of the magnetic cell, which is twice as large as the crystal's primitive cell and folds its bands.", "Excitations within a partly filled d shell can absorb light far below this gap.", "The remaining notes are on the crystal's structure and ground state.", "r²SCAN can choose the wrong magnetic order, or give one to a crystal that really has none."], "caution": "The crystal's structure or ground state is in some doubt; see the notes after the results.", "values": {"band_gap_eV": 3.31, "gap_type": "direct", "least_direct_gap_eV": 3.31}, "structure": {"cell": {"a": 6.333, "c": 8.867}, "sites": [["Rb", "4b", 0, 0.5, 0], ["K", "2a", 0, 0, 0.2475], ["Ru", "2a", 0, 0, 0.7596], ["O", "2a", 0, 0, 0.9592], ["F", "2a", 0, 0, 0.5292], ["F", "8c", 0.2225, 0.2225, 0.7468]], "relaxed_in": "r²SCAN", "starting_structure": "a calculated one from the Open Quantum Materials Database"}, "ground_state": {"method": "r²SCAN", "program": "dft", "energy_above_hull_meV_per_atom": 9, "band_gap_eV": 1.56, "magnetic_order": "antiferromagnetic"}, "notes_on_the_results": {"notes": ["The remaining notes are on the crystal's structure and ground state.", "The ground state leaves out spin–orbit coupling, which is strong on Ru, and can change or remove the moments, and with them the order and any gap."]}, "run_times": {"this_property": ["HSE06 single point (20 atoms, 32 k-points, spin-polarised): 43 s on 16 vCPUs (Intel Xeon)."]}}